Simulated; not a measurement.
{"formula": "CaBiMn2O6", "space_group": "Pmn2_1", "property": "magnetic moments under pressure", "method": {"name": "r²SCAN+U (U = 1.7 eV on Mn), from cells of slightly less and more volume with the shape and atoms relaxed, at 0 K", "program": "dft", "known_error": "In our tests of r²SCAN on three strongly magnetic metals, the net moment's fall with pressure was within 12% of the measured one in two of them, but three times too small in YFe₂, and in 29 crystals whose d ln m/d ln V was 1 or more, another meta-GGA found no magnetic order in half, and typically differed by a factor of two in the rest."}, "notes": ["The values leave out spin–orbit coupling.", "The remaining notes are on the crystal's structure and ground state.", "r²SCAN+U can choose the wrong magnetic order, or give one to a crystal that really has none."], "caution": "The crystal's structure or ground state is in some doubt; see the notes after the results.", "structure": {"cell": {"a": 7.599, "b": 5.468, "c": 5.374}, "sites": [["Ca", "2a", 0, 0.2049, 0], ["Bi", "2a", 0, 0.703, 0.4813], ["Mn", "4b", 0.2497, 0.2479, 0.4902], ["O", "2a", 0, 0.2701, 0.5677], ["O", "2a", 0, 0.7707, 0.9117], ["O", "4b", 0.2091, 0.4618, 0.2011], ["O", "4b", 0.21, 0.9608, 0.2806]], "relaxed_in": "r²SCAN+U (U = 1.7 eV on Mn)", "starting_structure": "a calculated one from the Alexandria database"}, "values": {"log_moment_slope_with_log_volume": 0.51, "hydrostatic_bulk_modulus_GPa": 176}, "ground_state": {"method": "r²SCAN+U", "program": "dft", "energy_above_hull_meV_per_atom": 22, "magnetic_order": "ferromagnetic"}, "notes_on_the_results": {"notes": ["With 2% less and more volume (steps of 0.02 in ln V), and the shape and atoms relaxed, in the same magnetic order, the pressure changes by +3.69 and −3.34 GPa, which is a bulk modulus of 176 GPa. Each 1% of volume changes a by 0.28%, b by 0.41% and c by 0.31%.", "The integral of the spin density's size, which is 0.79 μB per atom, changes by −0.97% when squeezed and by +1.07% when stretched, so d ln m/d ln V is 0.51. The net moment doesn't change.", "The remaining notes are on the crystal's structure and ground state.", "The crystal's relaxation began in space group Cm with 10 atoms in the primitive cell, and didn't keep that symmetry.", "The crystal comes out as a metal with its U, which suits insulators: a U favours moments, and an order of charges or orbitals that would open a gap can be missed."]}, "run_times": {"this_property": ["r²SCAN+U relaxation in a fixed cell, 8 runs (40 atoms, 196 k-points, spin-polarised): from 3.8 min (2 steps) to 13 min (4 steps) on 16 vCPUs (Intel Xeon), summing to 65 min."]}}